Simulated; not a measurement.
{"property": "core-level binding energies and their shifts (XPS)", "surface": "bare NiAl(110)", "species": "aniline (aniline), adsorbed whole. Its N is bonded to 1 Al of the surface.", "structure_from": "r²SCAN+rVV10 in our DFT code relaxed it, after a search with a learned potential. It's the lowest structure found in which the adsorbate stays whole, and its reactions, which may lead lower, weren't searched for. In that functional it lies at -1.10 eV from the clean slab and the free adsorbate.", "series": ["Core levels after adsorption of ammonia and the primary amines, RNH2, on bare NiAl(110), changing the group R", "Core levels after adsorption of substituted benzenes on bare NiAl(110), changing the substituent", "Core levels after adsorption of aniline on bare silicides and aluminides, changing the compound"], "slab": "The slab was cut from the bulk crystal, with 4 atomic layers. The lowest 2 are held at the bulk's places. Here its cell has 32 Ni, 32 Al, N, 6 C and 7 H in all, on 0.92 nm², which makes 1.08 of the added species per nm².", "definition": "A binding energy is the energy that takes one electron out of that atom's core shell, with the other electrons relaxed and the nuclei held, as in the main line of an X-ray photoelectron spectrum (XPS). It counts from the Fermi level. For a shift from a gas, the clean face's work function is added. A shift is this line less the other, so that a positive one is a higher binding energy. Its initial-state part is the change in the depth of the shell's Kohn–Sham level without a hole, and its final-state part is the rest, which is negative where the hole is better screened. Satellites, multiplets and vibrations are left out.", "method": "Plane-wave PAW DFT in VASP 6.6.1, in r²SCAN, RPBE and PBEsol, all on that one structure, with a cutoff of 450 eV, real-space projectors, Gaussian smearing of 0.15 eV, a Γ-centred 3×3 mesh, and the Coulomb kernel cut off across the vacuum. The PAW files are Ni, Al_GW, N_GW, C and H. Each energy is the difference of two self-consistent total energies, with and without the hole (ΔSCF). The hole is spherical and has no spin, and the rest of the core is frozen. The runs have no spin. The electron goes to the Fermi level. Our own classical correction, for a charge and its mirror image with the calculated dipole, takes out the repulsion of the hole's periodic images. Charges are Bader's, from critic2, and count the hole's own. They're only a rough guide to a shift, since a hole makes its atom's basin swell, and the border between two atoms of one element moves easily. So a species' gain of Bader electrons overstates what the hole draws from the slab, most of all where its atom is bonded to the surface. A bond here is a distance within about 0.4 Å of the sum of two covalent radii.", "scale": "The calculation gives only differences, so each functional is made to match one measured line of each element, which no shift depends on: N 1s at 405.52 eV in NH3 gas (as given by Jana and Herbert, 2023); C 1s at 290.84 eV in CH4 gas (as given by Wang and Chong, 2025); Al 2p3/2 at 72.7 eV from the Fermi level in aluminium (as given by Preobrajenski et al., 2021); Ni 2p3/2 at 852.8 eV from the Fermi level in NiAl (as given by Hsu et al., 1988).", "known_errors": "Our lab check was on faces of metals, clean and with atoms or small molecules. r²SCAN missed 19 measured shifts of the substrate's own top atoms by 0.07 eV on average, or 20% of their mean size (RPBE by 0.06 eV and PBEsol by 0.06 eV), and by 0.1 at most, and had the right sign in 15 of the 15 of 0.2 eV or more. It missed 34 binding energies by 0.20 eV on average, or 0.05% (RPBE by 0.26 eV and PBEsol by 0.27 eV), and by 0.7 at most. In a change of those from one species or surface to another it missed by 0.29 eV, or 23% of the changes' mean size. That met our own marks. It had no case like this one, with such a species on this sort of substrate, so these values' errors may be larger. The scale of Al is set in a metallic crystal, and carries over to other materials less well. On such scales r²SCAN's binding energies of gases were off from measurements by -0.1 to +0.1 eV for Sn, -1.2 to -0.3 eV for Ti, -1.1 to -0.3 eV for Cr, +0.3 to +0.4 eV for Fe and +0.2 to +0.9 eV for Co (at most 0.3%), and no other element was tested. A distance between such a line and another element's has that error too, and shifts between like compounds should be surer. On the molecules by which we chose the PAW files, r²SCAN's shifts differed on average from those of all-electron PySCF, whose whole core relaxes, by 0.04 eV for N (1%; 8 molecules; 0.02 eV in the final-state part alone), 0.05 eV for C (1%; 10 molecules; 0.03 eV in the final-state part alone), 0.15 eV for Al (6%; 6 molecules; 0.09 eV in the final-state part alone) and 0.08 eV for Ni (8%; 3 molecules; 0.23 eV in the final-state part alone). In tests on Al, Cu or Ru, a line moved by 0.02 eV on average and 0.07 at most with the holes twice as far apart, at the same coverage (6 holes, in PBEsol); by 0.01 eV on average and 0.02 at most with a finer k-mesh (6 holes, in PBEsol); by 0.04 eV on average and 0.14 at most with a cutoff of 600 eV and exact projectors (6 holes, in r²SCAN). At the top of a tall species the holes' distance moved one by 0.11 eV. No thicker slab of a metal was tested. No shift of a surface species from a free molecule was checked against measurements, and such a one also has the error of the face's vacuum level. The lines are for this coverage, and include the field of the species in the other cells. In three PBEsol tests outside metals, a quarter of the coverage moved a line by 0.14 to 0.37 eV, or 14 to 27% of the species' change to the vacuum level. A line also depends on its structure: bonds 0.02 Å shorter moved one molecule's Hf 4f by 0.22 eV.", "substrate": {"about": "Its own lines are of a hole in a supercell of 128 atoms of the bulk crystal, at the slab's calculated lattice. The scales' crystals have lattices of their own, so even a pure metal's line can differ a little from the one that sets its scale.", "binding_energy_eV": {"Ni 2p3/2": {"r²SCAN": 852.87, "RPBE": 852.87, "PBEsol": 852.87}, "Al 2p3/2": {"r²SCAN": 72.42, "RPBE": 72.48, "PBEsol": 72.46}}, "clean_face's_work_function_eV": {"r²SCAN": 4.83, "RPBE": 4.62, "PBEsol": 4.81}, "work_function_with_the_species_in_r²SCAN_eV": 3.72}, "lines": [{"line": "N 1s", "atom": "N1", "which_is": "N in aniline, bonded to 2 H and C, and to Al of the surface", "atoms_like_it_with_itself": 1, "bond_lengths_ang": {"H": [1.02, 1.02], "C": [1.43], "surface Al": [2.16]}, "height_over_the_clean_face's_outermost_heavy_atom_ang": 2.3, "binding_energy_eV": {"r²SCAN": 400.54, "RPBE": 400.5, "PBEsol": 400.5}, "shifts": [{"from": "free aniline's N bonded to 2 H and C", "eV": {"r²SCAN": 0.09, "RPBE": -0.09, "PBEsol": 0.0}, "initial-state_part_in_r²SCAN_eV": 2.48, "final-state_part_in_r²SCAN_eV": -2.39}], "in_r²SCAN": {"bader_charge_without_and_with_the_hole_e": [-1.39, -1.4], "species'_gain_of_bader_electrons_with_the_hole": 0.38, "correction_for_the_hole's_images_already_included_eV": -0.04}}, {"line": "C 1s", "atom": "C2", "which_is": "C in aniline, bonded to 2 C and N", "atoms_like_it_with_itself": 1, "bond_lengths_ang": {"C": [1.39, 1.39], "N": [1.43]}, "height_over_the_clean_face's_outermost_heavy_atom_ang": 2.9, "binding_energy_eV": {"r²SCAN": 285.87, "RPBE": 285.76, "PBEsol": 285.87}, "shifts": [{"from": "free aniline's C bonded to N and 2 C", "eV": {"r²SCAN": -0.64, "RPBE": -0.81, "PBEsol": -0.72}, "initial-state_part_in_r²SCAN_eV": 1.62, "final-state_part_in_r²SCAN_eV": -2.26}], "in_r²SCAN": {"bader_charge_without_and_with_the_hole_e": [0.22, -0.9], "species'_gain_of_bader_electrons_with_the_hole": 0.64, "correction_for_the_hole's_images_already_included_eV": -0.03}}, {"line": "C 1s", "atom": "C3", "which_is": "C in aniline, bonded to H and 2 C", "atoms_like_it_with_itself": 5, "bond_lengths_ang": {"H": [1.08], "C": [1.39, 1.39]}, "height_over_the_clean_face's_outermost_heavy_atom_ang": 3.6, "binding_energy_eV": {"r²SCAN": 284.69, "RPBE": 284.62, "PBEsol": 284.68}, "shifts": [{"from": "free aniline's C bonded to H and 2 C (the one at 290.07 eV in r²SCAN, 1.39 and 1.39 Å from its heavy neighbours)", "eV": {"r²SCAN": -0.56, "RPBE": -0.73, "PBEsol": -0.64}, "initial-state_part_in_r²SCAN_eV": 1.53, "final-state_part_in_r²SCAN_eV": -2.09}], "in_r²SCAN": {"bader_charge_without_and_with_the_hole_e": [0.0, -1.27], "species'_gain_of_bader_electrons_with_the_hole": 0.68, "range_of_the_like_atoms'_initial-state_shifts_from_this_one_eV": [-0.16, 0.03], "correction_for_the_hole's_images_already_included_eV": -0.04}}, {"line": "Al 2p3/2", "atom": "Al4", "which_is": "surface Al bonded to 6 Ni and 2 Al, and to N of the species", "atoms_like_it_with_itself": 1, "bond_lengths_ang": {"Ni": [2.51, 2.51, 2.51, 2.51, 2.66, 2.67], "Al": [2.88, 2.88], "species N": [2.16]}, "height_over_the_clean_face's_outermost_heavy_atom_ang": 0.2, "binding_energy_eV": {"r²SCAN": 72.72, "RPBE": 72.77, "PBEsol": 72.76}, "shifts": [{"from": "the substrate's own line", "eV": {"r²SCAN": 0.3, "RPBE": 0.29, "PBEsol": 0.3}, "initial-state_part_in_r²SCAN_eV": 0.43, "final-state_part_in_r²SCAN_eV": -0.13}], "in_r²SCAN": {"bader_charge_without_and_with_the_hole_e": [1.72, 0.26], "correction_for_the_hole's_images_already_included_eV": 0.0}}], "agreement_of_the_functionals": {"shifts_whose_sign_they_agree_on": 3, "shifts_whose_sign_they_disagree_on": 0, "other_shifts_within_0.1_eV_of_zero_in_one_or_more": 1, "their_mean_span": "0.13 eV, or 32% of the shifts' mean size"}, "clean_face's_top_atoms'_binding_energies_in_r²SCAN_eV": ["Al bonded to 6 Ni and 4 Al, 0.0 Å deep: 72.25", "Al bonded to 8 Ni and 6 Al, 2.1 Å deep: 72.27"], "structure": {"about": "In Å, with z along the outward normal. The atoms with lines are numbered, and the rest of the species and the slab's nearest atoms follow.", "cell_ang": [[11.43, 0.0, 0.0], [-5.715, 8.082, 0.0], [0.0, 0.0, 21.0]], "atoms": ["N1 0.00 0.00 0.00", "C2 1.19 0.52 0.61", "C3 3.49 0.21 1.25", "Al4 0.03 0.03 -2.16", "C 1.29 1.88 0.87", "C 2.50 2.40 1.33", "C 3.60 1.57 1.51", "C 2.28 -0.33 0.80", "H -0.82 0.54 0.25", "H -0.17 -0.98 0.23", "H 0.44 2.52 0.70", "H 2.57 3.46 1.52", "H 4.54 1.98 1.85", "H 4.34 -0.45 1.38", "H 2.20 -1.38 0.57", "Ni -1.41 -1.99 -2.53", "Ni 1.47 -1.99 -2.54", "Ni -1.41 2.05 -2.53", "Ni 1.47 2.06 -2.53", "Ni 1.44 0.03 -4.42", "Ni -1.38 0.03 -4.42", "Al 2.90 0.03 -2.35", "Al -2.84 0.03 -2.35", "Al 0.03 2.05 -4.42", "Al 0.03 -1.99 -4.42", "Al 0.02 4.07 -2.34"]}, "run_times": ["the ground state of a slab in VASP, in PBEsol and then RPBE and then r²SCAN (78 atoms): 1,081 s on 16 vCPUs (AMD EPYC).", "a core hole of a slab in VASP, in PBEsol and then RPBE and then r²SCAN, 4 runs (78 atoms): 790 to 1,959 s each on 16 vCPUs (AMD EPYC, Intel Xeon)."]}